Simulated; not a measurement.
{"formula": "Mg3B7O13Br", "space_group": "F-43c", "property": "lattice thermal conductivity", "of": {"temperature_K": 600}, "method": {"name": "the phonons' Boltzmann equation with three-phonon, four-phonon and isotope scattering, and wave-like tunnelling between branches, on forces from r²SCAN", "program": "The DFT code, phono3py 4.13 and FourPhonon 1.3, with our own scripts for the force constants", "known_error": "In our tests near 300 K, some in PBEsol, crystals that were too anharmonic for this method or had imaginary modes came out at 0.3 to 4 times the measured value."}, "notes": ["The crystal is taken as perfectly ordered, and any mixing of its elements on one kind of site, as in a solid solution, would usually lower the conductivity, and greatly if their masses differ widely.", "Wavevectors q are in the reciprocal axes of the conventional cell.", "The remaining notes are on the crystal's structure and ground state.", "The gap in r²SCAN is typically 20 to 30% too narrow, by our tests."], "caution": "Some of these results are doubtful; see the notes after them.", "values": {"conductivity_W_per_m_K": null}, "structure": {"cell": {"a": 12.076}, "sites": [["Mg", "24c", 0, 0.25, 0.25], ["B", "24d", 0.25, 0, 0], ["B", "32e", 0.0803, 0.0803, 0.0803], ["O", "8a", 0, 0, 0], ["O", "96h", 0.0199, 0.0978, 0.1806], ["Br", "8b", 0.25, 0.25, 0.25]], "relaxed_in": "r²SCAN", "starting_structure": "a calculated one from the Materials Project"}, "ground_state": {"method": "r²SCAN", "program": "dft", "energy_above_hull_meV_per_atom": 0, "magnetic_order": "none"}, "notes_on_the_results": {"notes": ["The conductivity isn't settled, since at 600 K the calculated widths of its phonons are on average 22.7% of their frequencies, counting none as over 100%, and we trust this perturbation theory only up to 8%. The fitted force constants give no imaginary phonon.", "The solution itself came to 1.91 W/(m K), as a mean over directions. That and the figures below may be far off, and count as no values. In our tests, crystals that were too anharmonic mostly came out at 0.4 to 0.9 times their measured conductivities, but CuI at 4 times. The force constants were fitted to the forces in 30 randomly displaced supercells, with Born charges found by perturbation theory with r²SCAN.", "The heat capacity is 3.65 MJ/(m³ K). In displacements as large as classical thermal motion's, the cubic forces are 14% of the harmonic ones. The strongest bonds set that figure, which says little of a loosely held atom. Over all the modes, most of which carry little heat, the phonons' widths are on average 22.7% of their frequencies. Four-phonon collisions make 16% of the scattering of those that carry the heat.", "Half of the heat is carried by phonons below 610 cm⁻¹, and nine tenths below 1016, in a spectrum that reaches 1292. Half is carried by free paths of over 0.40 nm, in modes that hold 10.0% of the heat capacity. Half is carried by phonons that are faster than 2.3 km/s, and half by those that live longer than 0.17 ps. These medians follow whichever modes still carry the heat, so more scattering can raise them.", "By frequency, in steps of 200 cm⁻¹ from zero, the shares of the heat are 25, 15, 9, 21, 20 and 8%, with 3% above 1200. By branch, counted from the lowest at each wavevector, the first 6 carry 1, 1, 1, 1, 0 and 0%, and the other 138 together 96%.", "These are the 8 modes with the largest shares of the heat on this mesh of 125 wavevectors, each with its number of equivalent wavevectors, its frequency, speed and lifetime, and their joint share: branch 9 at q = (1/5, 1/5, 1/5), ×8, 94 cm⁻¹, 7.3 km/s, 0.16 ps, 2.7%; branch 16 at q = (3/5, 1/5, 1/5), ×24, 197 cm⁻¹, 4.9 km/s, 0.11 ps, 1.5%; branch 11 at q = (4/5, 2/5, 0), ×24, 149 cm⁻¹, 3.1 km/s, 0.21 ps, 1.2%; branch 20 at q = (4/5, 2/5, 0), ×24, 217 cm⁻¹, 3.9 km/s, 0.14 ps, 1.1%; branch 11 at q = (3/5, 3/5, 1/5), ×24, 153 cm⁻¹, 3.4 km/s, 0.16 ps, 1.1%; branch 16 at q = (2/5, 2/5, 2/5), ×8, 197 cm⁻¹, 6.6 km/s, 0.10 ps, 1.1%; branch 90 at q = (3/5, 3/5, 1/5), ×24, 730 cm⁻¹, 3.2 km/s, 0.22 ps, 1.0%; branch 12 at q = (1, 1/5, 1/5), ×12, 160 cm⁻¹, 3.6 km/s, 0.26 ps, 1.0%. The modes nearest Γ also stand for the longer waves that the mesh misses, so their shares, and those of the lowest frequencies, depend on the mesh. The four-phonon rates are sampled at random, so the lifetime and share of a mode that is scattered mostly that way can be far off.", "It would be 6% higher without four-phonon scattering, 1% higher with one isotope of each element, and the same by relaxation times. Tunnelling between modes gives 81% of it, or 1.6 W/(m K), which is left out of the shares of the heat above. In grains of 100 nm, whose walls scatter every phonon, it is 1.91 W/(m K), or 100% as much. That includes 1.6 W/(m K) of tunnelling, which was calculated again with the walls' scattering added to the modes' widths. Of the heat in those grains, tunnelling aside, half is carried below 610 cm⁻¹ and nine tenths below 1017, and the lowest three branches carry 3%. Tunnelling isn't calculated again for the mean values without four-phonon scattering and with one isotope of each element, but is held at 1.6 W/(m K).", "By the fitted force constants, the lowest optical mode at Γ is 21 cm⁻¹, with 63% of its kinetic energy on Mg and 33% on Br; and the lowest mode of the waves that double the cell, at X, is 24 cm⁻¹, moving the atoms mostly across the wavevector, with 54% of its kinetic energy on Mg and 38% on Br. Under 40 cm⁻¹ the fit can be off by tens of cm⁻¹, and can hide a weak instability. A mode can be low because its atoms are heavy, so these shares needn't show which atom is held most loosely.", "At 600 K its phonons are strongly damped. Heat then also shifts their frequencies, which is left out, and can change the value by a third or more.", "In its harmonic spectrum, by frozen waves, a mode at Γ or on the zone's boundary is too soft, beside the calculation's noise, to be sure of its frequency or that it's real."]}, "run_times": {"this_property": ["Drawing of randomly displaced supercells: 3 s on 4 vCPUs (AMD EPYC).", "r²SCAN single point, 34 runs: from 5 s (144 atoms, 2 k-points) to 59 s (192 atoms, 2×2×2 k-mesh) on 16 vCPUs, summing to 9.2 min.", "r²SCAN DFPT permittivity and Born charges with their ground state (48 atoms, 3×3×3 k-mesh, further k-points of its own for the field's response): 16 s on 16 vCPUs (Intel Xeon).", "phono3py and FourPhonon, phonon Boltzmann transport with three-phonon scattering and randomly sampled four-phonon processes, after a fit of force constants to given forces (48 atoms, 125 three-phonon q-points): 3.3 min on 16 vCPUs (Intel Xeon).", "Together these used 3.4 vCPU-hours."]}}